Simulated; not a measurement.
{"formula": "BaCa(CO3)2", "space_group": "P321", "property": "point defect", "of": {"defect": "O vacancy", "site": ["O", "6g", 0.1902, 0.5139, 0.6401]}, "method": {"name": "r²SCAN supercell at one k-point, searched from several starting structures in PBEsol, corrected for its size, and set against HSE06's band edges", "program": "VASP 6.6.1, with our DFT code for the band edges and the permittivity, and pydefect 0.10.1 for the correction", "known_error": "Seven anion vacancies' levels were 0.6 eV from measured ones on average; formation energies were 0.5 eV off for Schottky and Frenkel pairs, nearly all in halides, and a like calculation of neutral oxygen vacancies was 0.8 eV off."}, "notes": ["The remaining notes are on the crystal's structure and ground state.", "The gap in r²SCAN is typically 20 to 30% too narrow, by our tests."], "caution": "Some of these results are doubtful; see the notes after them.", "structure": {"cell": {"a": 8.69, "c": 6.125}, "sites": [["Ba", "3e", 0.3122, 0, 0], ["Ca", "3f", 0.6387, 0, 0.5], ["C", "2c", 0, 0, 0.2656], ["C", "2d", "1/3", "2/3", 0.1833], ["C", "2d", "1/3", "2/3", 0.6439], ["O", "6g", 0.0051, 0.8547, 0.2593], ["O", "6g", 0.1791, 0.6539, 0.1807], ["O", "6g", 0.1902, 0.5139, 0.6401]], "relaxed_in": "r²SCAN", "starting_structure": "a measured one from the Crystallography Open Database"}, "values": {"host_band_gap_eV": 6.1, "stable_charges": [2, 1, 0], "further_charges_may_be_stable": true, "transition_levels": [{"charges": "+2/+1", "above_valence_band_eV": 1.62, "below_conduction_band_eV": 4.48}, {"charges": "+1/0", "above_valence_band_eV": 2.36, "below_conduction_band_eV": 3.74}], "formation_energy_with_fermi_level_at_valence_band_top_eV": {"+2": -2.02, "+1": -0.4, "0": 1.96}, "formation_energy_with_fermi_level_in_mid_gap_eV": 1.96, "growth_for_these_energies": {"favours_the_defect": "most", "chemical_potentials_from_elements_at_0_K_eV": {"O": -2.87}, "in_equilibrium_with": ["elemental C", "solid CaCO₃ from the Materials Project", "solid CaO from the Materials Project"]}, "opposite_growth": {"chemical_potentials_from_elements_at_0_K_eV": {"O": -1.1}, "in_equilibrium_with": ["O₂ gas at 1000 K and 1 bar"], "adds_to_formation_energy_eV": 1.76}, "unpaired_electrons": {"+2": 0, "+1": 1, "0": 0}, "capture_of_a_carrier": {"charge_before": 1, "captures": "electron", "zero_phonon_line_eV": 3.74, "relaxation_energy_eV": 1.95, "mean_phonon_energy_meV": 99, "huang_rhys_factor": null, "classical_barrier_to_nonradiative_capture_eV": 0.41, "emission_peak_if_radiative_eV": 1.79, "emission_width_at_300_K_eV": 1.06}}, "ground_state": {"method": "r²SCAN", "program": "our DFT code", "energy_above_hull_meV_per_atom": 0, "magnetic_order": "none"}, "notes_on_the_results": {"notes": ["Charges from +2 to 0 were calculated, in a supercell of 90 atoms whose images lie 10.6 Å apart. There, at one mean-value k-point, away from Γ, VASP relaxed seven defect structures with PBEsol, and then, with r²SCAN, the best at each charge that the defect held. A relaxation stops, often at its first step in the second functional, once it is predicted to gain under 4 meV more in the first or 8 meV in the second, and that gain is counted. One that runs out of steps may have up to 50 meV left. The size correction (after Kumagai and Oba) uses a static permittivity of 7.0 to 7.9 by axis. Of three sites it is on the one that is lowest at a charge of +2, by 0.03 and 0.15 eV in PBEsol. Its other charges were started only there, and on another site its levels may differ.", "Aligned by the mean electrostatic potential, HSE06's valence-band top lies 0.88 eV below r²SCAN's, and its conduction-band bottom 0.47 eV above r²SCAN's, whose gap is 4.75 eV with the supercell's settings. Unless it is said below, a deep level stays put while those edges move, so its depth changes by that edge's shift.", "At a charge of +2, its nearest C (at first 1.29 Å away) moves about 0.1 Å outwards. At a charge of +1, with one unpaired electron and 92% of the atoms' spin on one C and two O, its nearest C (at first 1.29 Å away) moves about 0.45 Å outwards. At a charge of 0, its nearest C (at first 1.29 Å away) moves about 0.25 Å inwards.", "At a charge of +1 the defect can capture an electron from the conduction-band bottom, which frees 3.74 eV. The atoms then move, by 5.9 amu^½ Å in mass-weighted distance, and give 1.95 eV to phonons, so the emission peaks at 1.79 eV. Of that relaxation, 0.43 eV is the correction for the cell's size, mostly for the ions' polarisation beyond it. The motion and its forces are only those within the cell. By the forces that set off that motion, the phonons' mean energy is 99 meV, and so the Huang–Rhys factor is 20. That makes the band 1.03 eV wide at half its height in the cold, and 1.06 eV at 300 K. The two states' parabolas cross 0.41 eV up, which is the classical barrier to capture without light. Any error in HSE06's gap passes into these energies. Stiff modes rule the phonons' mean energy, and far softer ones the atoms' motion, so that Huang–Rhys factor can't be trusted. The electron is taken from its band's edge, though by this method it first traps itself in this crystal, by 1.24 eV, which would lower the zero-phonon line by as much. In our tests in GaN, this method's emission peaks were 0.15 to 0.9 eV too low.", "No run was made at a negative charge, since the search stops where PBEsol shows no level of the defect's own for more electrons, so such a state isn't ruled out.", "O₂ is taken as no richer than at 1000 K and 1 bar, and all else is at 0 K. With the Fermi level less than 1.01 eV above the valence-band top its energy is below zero, so it would form until it had pushed the Fermi level back.", "HSE06 often makes so wide a gap too narrow, by a few tenths of an eV or, in the widest, by over 2 eV, so levels may lie further from one edge or both than is given, and one just inside the true gap may be missed. The edges' error also passes into the formation energies of charged states, and of those with a shallow or localised carrier.", "Another form of this crystal is 3 meV per atom lower, so this one may be unstable to a distortion that this supercell can't hold."]}, "run_times": {"this_property": ["Our DFT code, r²SCAN single point (30 atoms, 36 k-points): 22 s on 4 vCPUs (AMD EPYC).", "Our DFT code, HSE06 single point (30 atoms, 18 k-points): 71 s on 16 vCPUs (AMD EPYC).", "Our DFT code, r²SCAN single point with band energies (30 atoms, 60 k-points, bands at 4 k-points): 23 s on 4 vCPUs (AMD EPYC).", "Our DFT code, r²SCAN DFPT Γ-point phonons, permittivity and Born charges with their ground state (30 atoms, 36 k-points, further k-points of its own for the field's response): 93 s on 16 vCPUs (AMD EPYC).", "pydefect, finite-size charge corrections, 9 runs: 2 to 3 s each on 4 vCPUs (AMD EPYC), summing to 24 s.", "Its runs, timed or not, include those on the perfect crystal, and any on an element, but not those behind its hull of competing phases."]}}